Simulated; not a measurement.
{"film": "amorphous In–Ga oxide (In:Ga = 3:1)", "defect": "an oxygen vacancy", "method": "Plane-wave PAW DFT in VASP 6.6.1, with the potentials In_d, Ga_d_GW, Zn, O and H, at 450 eV, in a periodic amorphous cell of about 72 metal atoms, made self-consistent at the one k-point (¼, ¼, ¼). Each run begins with a rough one in PBEsol, which in a charged cell gives a BRMIX warning, as it starts from neutral atoms. Every run is a single point at a structure that r²SCAN relaxed in our DFT code, in a cell that a learned potential had quenched. A defect's structure is a minimum from a search about one site. It needn't be the lowest there, nor its charge the stable one. The cell has one defect for about 100 O, and a uniform background cancels any charge. Its O are matched to the perfect film's by the least movement, which also names any vacant site, and a distance from the defect is from the nearest of that site and its H. r²SCAN and LAK are meta-GGAs, and HSE06 is a screened hybrid. A shift is a core electron's binding energy, as XPS sees it, less its element's mean in the perfect cell. An initial-state shift has no hole, and is that of the depth of r²SCAN's 1s level, for the metals too. A shift with the hole comes from the cost in total energy of taking an electron from one atom's O 1s, In 3d, Ga 2p or Zn 2p shell and out of the cell, while the valence electrons relax, without spin, and the atoms and the other core electrons are held. That cost less the 1s level's depth is set against its mean over eight O, or two atoms of that metal, drawn at random from the perfect cell, and the difference is added to the initial-state shift. A defect's cell is aligned with the perfect one on the levels of the half of the atoms that lie furthest from the defect. The atoms described are any hydroxyl's O, the nearest metal to any H on metal and, where electrons are trapped, the nearby metal or pair of metals whose spheres gain most s electrons in r²SCAN. Beside an H, those must also match the metals that hold the electrons in our DFT code. If that leaves no O or no metal, the most changed one is added, which is that within 4 Å whose 1s level the defect moves most, up or down. In, Ga and Zn count as bonded to O within 2.65, 2.35 and 2.5 Å, and to H within 2.45, 2.2 and 2.25, and H to O within 1.3.", "film's_making": "The film is modelled by 8 cubic, periodic and stoichiometric cells of 180 atoms, with no surface and no hydrogen of their own. A learned potential cooled each from a melt, at 10 K/ps from 1,900 to 700 K, at no pressure. r²SCAN relaxed the cells to zero pressure, though a cube keeps a shear stress of about 1 GPa, and aged them: it put a vacancy (neutral, and +2) or a proton at each O, or a hydride beside each metal atom, relaxed, undid that and relaxed again, and kept any form that was over 0.04 eV lower with no O–O or metal–metal bond. A wider search can still find lower ones. A sputtered or ALD film isn't made so, and its structure may differ.", "known_errors": "An initial-state shift can have the wrong sign beside a defect: in our first 450 or so defects, r²SCAN's hole added 0.4 to 1.0 eV at a hydroxyl, and took 0.3 to 1.0 eV from a metal with trapped electrons, 0.2 ± 0.1 from a hydride's metal and 0.1 ± 0.2 from an O beside a vacancy. Beside a charged defect that was alone, with no free carriers, the shifts would be roughly 0.2 eV higher for each positive charge and lower for each negative one, which can be 100% of them, and that isn't added. The few drawn atoms leave the zero of the shifts with a hole unsure by about 0.04 eV, or 8% of a shift of 0.5 eV. In five defects' cells, a cutoff of 600 eV or four k-points moved r²SCAN's shifts by at most 0.01 eV, or 2% of their mean size. Between gases, such shifts were within about 5% of those of PySCF with all electrons, though each metal had only two or three gases. No larger cell was tried, and no second code has repeated a film.", "lab_check": "Against hydroxyls' measured O 1s shifts in eight crystalline hydroxides and oxyhydroxides, r²SCAN's were 14% (0.16 eV) off on average, mostly too small, which passes our bar of 25%. LAK's and HSE06's were 12% off. In amorphous InGaZnO₄, ZnGa₂O₄ and ZnAl₂O₄, seven separations of O 1s from a metal's line, less the same in that metal's own oxide, were 92% (0.23 eV) off in r²SCAN, which misses that bar, though the sources themselves scatter by 0.1 to 0.3 eV. The shifts of metal–metal bonds in GaSe and InSe had the right sign and were 33% too small, but are too few for a test. No shift at a vacancy or a hydride was checked.", "series": "XPS shifts: oxygen vacancies in amorphous In–Ga oxide (In:Ga = 3:1)", "cell": {"name": "cell 2, site 144", "atoms_with_no_defect": "In54 Ga18 O108", "side_Å": 13.36, "film's_density_g/cm³": 6.51}, "charge": "0", "metals_about_the_vacant_site_in_the_perfect_film": "In3Ga", "atoms_within_4_Å_of_the_defect_or_described_below,_by_their_numbers_in_this_cell,_xyz_in_Å": "the vacant site: 0.00 0.00 0.00; In 8: 1.45 -1.18 0.39; In 33: -1.18 -1.76 -0.61; In 13: -0.86 2.24 0.80; O 112: -1.48 1.99 -1.17; O 89: 2.75 0.51 -0.36; O 146: 0.97 2.80 -0.58; Ga 66: 2.07 1.69 -1.60; O 98: -2.86 -0.62 -1.26; O 159: 1.23 0.71 -2.85; O 93: 0.35 2.04 2.44; O 78: -2.27 -1.57 1.62; O 139: 0.74 -2.99 1.12; O 133: 2.37 -1.91 -1.50; O 109: 0.54 -0.92 3.28; Ga 62: -2.66 0.99 -2.11; O 104: -0.58 -2.15 -2.79; O 111: -2.81 1.82 1.42; O 150: 3.02 -0.84 2.03; Ga 65: -0.04 0.77 3.74; In 3: 1.36 -1.30 -3.38; In 10: -0.90 -2.36 3.07", "about_this_form": ["In r²SCAN this form's highest filled level lies over the conduction edge or within 0.3 eV of it, so in a larger cell the band may take its electrons.", "The film doesn't go back once this defect is undone, so its changes include a lasting rearrangement."], "atoms": [{"line": "O 1s of atom 139", "is": "the most changed O within 4 Å", "neighbours_(and_how_many_O_each_metal_has)": "In at 2.08 Å (4 O), In at 2.09 Å (5 O), In at 2.63 Å (6 O)", "from_the_defect_Å": 3.28, "in_the_perfect_film": "In at 2.07 Å (6 O), In at 2.23 Å (6 O), In at 2.34 Å (6 O), In at 2.60 Å (6 O)", "moved_from_there_Å": 0.6, "initial-state_shift_in_r²SCAN_eV": -0.83, "of_which_the_change_from_the_perfect_film_eV": -0.92, "shift_with_the_hole_eV": {"r²SCAN": -1.5, "LAK": -1.58, "HSE06": -1.61}}, {"line": "In 3d of atom 33", "is": "a metal with a share of the trapped electrons", "neighbours": "O at 2.13, 2.21, 2.29 and 2.49 Å; nearest metal In at 2.88 Å", "from_the_defect_Å": 2.21, "in_the_perfect_film": "O at 2.17, 2.18, 2.19, 2.20, 2.33 and 2.34 Å; nearest metal In at 3.24 Å", "moved_from_there_Å": 0.12, "s_electrons_gained_in_r²SCAN": 0.16, "initial-state_shift_in_r²SCAN_eV": 0.34, "of_which_the_change_from_the_perfect_film_eV": 0.06, "shift_with_the_hole_eV": {"r²SCAN": -0.44, "LAK": -0.45, "HSE06": -0.52}}, {"line": "In 3d of atom 8", "is": "a metal with a share of the trapped electrons", "neighbours": "O at 2.08, 2.22, 2.26 and 2.29 Å; nearest metal In at 2.88 Å", "from_the_defect_Å": 1.91, "in_the_perfect_film": "O at 2.07, 2.19, 2.20, 2.21, 2.31 and 2.49 Å; nearest metal Ga at 2.93 Å", "moved_from_there_Å": 0.44, "s_electrons_gained_in_r²SCAN": 0.09, "initial-state_shift_in_r²SCAN_eV": 0.2, "of_which_the_change_from_the_perfect_film_eV": -0.41, "shift_with_the_hole_eV": {"r²SCAN": -0.52, "LAK": -0.57, "HSE06": -0.58}}], "other_atoms_within_4_Å": {"columns": "the atom (and its neighbours), its distance from the defect in Å, its initial-state shift in r²SCAN, and the change in that from the perfect film, in eV", "rows": ["In 13 (5 O, was 6 O) 2.53 0.30 0.24", "O 112 (In2Ga) 2.74 -0.17 0.19", "O 89 (In3Ga) 2.82 0.10 -0.19", "O 146 (In3Ga) 3.02 0.41 0.10", "Ga 66 (4 O) 3.11 0.16 0.12", "O 98 (In2Ga) 3.19 -0.18 -0.01", "O 159 (In2Ga) 3.19 -0.23 -0.28", "O 93 (InGa2) 3.20 0.13 0.09", "O 78 (In4) 3.20 0.03 -0.17", "O 133 (In4) 3.39 -0.28 -0.08", "O 109 (In2Ga, was In3Ga) 3.45 -0.13 -0.75", "Ga 62 (4 O) 3.54 -0.28 -0.03", "O 104 (In4, was In3) 3.57 -0.15 -0.03", "O 111 (In3) 3.64 -0.14 -0.21", "O 150 (In4) 3.74 -0.14 -0.53", "Ga 65 (4 O) 3.82 -0.56 -0.35", "In 3 (6 O, was 5 O) 3.87 -0.20 -0.11", "In 10 (6 O) 3.98 -0.46 -0.27"]}, "initial-state_shifts_in_r²SCAN_of_the_cell's_107_O": {"mean_change_from_the_perfect_film_of_the_13_within_4_Å_eV": -0.21, "greatest_eV": {"here": 1.0, "at_the_same_sites_in_the_perfect_film": 0.83}, "number_over_+0.8_eV": {"here": 1, "at_the_same_sites_in_the_perfect_film": 1}}, "mean_seconds_for_one_hole_on_16_vCPUs,_with_the_last_two_starting_from_r²SCAN's_orbitals": {"the start in PBEsol": 287, "r²SCAN": 480, "LAK": 791, "HSE06": 2752}, "run_times": ["r²SCAN ground state, with core levels and field gradients, in VASP, 2 runs (179 to 180 atoms): 655 to 739 s each on 16 vCPUs (AMD EPYC, Intel Xeon).", "single points with a core hole in r²SCAN, then LAK, then HSE06, in VASP, 3 runs (179 atoms): 4,004 to 4,544 s each on 16 vCPUs (AMD EPYC, Intel Xeon).", "LAK ground state, with core levels and field gradients, in VASP (179 atoms): 858 s on 16 vCPUs (AMD EPYC).", "HSE06 ground state, with core levels and field gradients, in VASP (179 atoms): 4,213 s on 16 vCPUs (Intel Xeon)."]}